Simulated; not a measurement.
{"reaction": "[Mn(H₂O)₆]²⁺ + SO₄²⁻ ⇌ [Mn(SO₄)(H₂O)₅] + H₂O", "what": "Binding of SO₄²⁻, to give Mn(II) with 1 × sulfate, at a net charge of 0", "ligand": {"name": "sulfate", "as_a_neutral_molecule": "H₂SO₄", "SMILES_without_its_movable_protons,_and_with_its_donors_numbered": "[O-:1]S([O-:2])(=[O:3])=[O:4]"}, "about": "An equilibrium in water at 25 °C and infinite dilution, of the sort that decides what wet etches, cleans and polishes dissolve and keep in solution. A complex here has one central atom, and is given in its lowest form found, with whatever number of bound waters that has. Ions and ligands are crossed to fill series, so many of these species would really precipitate, polymerise or react further, or form too slowly to be seen, and none of that is considered.", "series": ["Binding of SO₄²⁻, to give M(II) with 1 × sulfate, at a net charge of 0", "Binding of L, with a charge of −2, to give Mn(II) with 1 × L, at a net charge of 0", "Binding of SO₄²⁻, to give Mn(II) with n × sulfate, at a net charge of +2 − 2n"], "method": {"solvent": "There are two models of the water, both inside a continuum. The fuller one gives each solute 12 explicit outer waters, beyond any that are bound to its centre. The other has no outer waters. The continuum has no hydrogen bonds, and hydrates small or highly charged ions too weakly, so without outer waters a reaction that neutralises charge is often too favourable by many powers of ten.", "structures": "The learned potential OrbMol-v2, with a cheap continuum and corrections from DFT, searched the number of bound waters, the donors, the protons' places, the shape and the conformation. The lowest forms were then relaxed in B3LYP-D4 by PySCF, in C-PCM water with SMD's radii, with def2-SVP on H to F, def2-TZVP on heavier atoms (less the main groups' f functions), and diffuse functions on N, chalcogens and halogens. They were ranked by their free energy in ωB97M-V, the main method, less 8 kJ/mol for each bound water, which is our estimate of its gain from outer waters. The lowest was given outer waters, as were any close second and any likely form with one or two more bound waters, which may last only among outer ones. The lowest of those was then taken, by that method and the potential's vibrations, or by DFT's own where those were in doubt. It's used in every method. The model with no outer waters uses the form from which that cluster was begun, which needn't be its own lowest. Except under its clusters, a species is described below as it is with no outer waters.", "outer_waters": "The learned potential searched about 250 arrangements of the outer waters on that form, and B3LYP-D4 relaxed the whole of the likeliest cluster in which the solute keeps its protons and ligands. Its vibrations are from one-sided differences of DFT's forces, less the potential's estimate of their anharmonic error. A solute X has the chemical potential of X(H₂O)₁₂, less that of (H₂O)₁₂ at a twelfth of the liquid's concentration. One minimum so stands for the liquid's many arrangements. Bound waters may come off as it relaxes, which leaves more than 12 outer ones, and those further ones are subtracted at water's own chemical potential. The solute's conformation isn't searched again among the waters, so it may keep an inner hydrogen bond that they would really open. A free ligand, or an ion with only water's ligands, usually has the mean of two or three independent searches. Any CCSD(T) value with outer waters is ωB97M-V's, plus what CCSD(T) changes in the reaction without them, in which each proton is for this counted as H₃O⁺ less H₂O. There is none if a species has another form among the waters.", "free_energies": "All methods share the terms for nuclear motion: a rigid rotor with B3LYP-D4's unscaled harmonic vibrations, from differences of its forces, with Grimme's free-rotor entropy for modes under about 100 cm⁻¹. Small imaginary wavenumbers, which waters' nearly free turns often give, count as real. The terms include the spin's multiplicity and the symmetry number, which for a complex and its clusters is that of its donors on the nearest ideal polyhedron, halved if it's chiral and its ligand isn't. A linear complex has the whole molecule's, if that is larger. Other forms, conformers and orbital degeneracy aren't counted. Solutes are at 1 mol/L, and water is the pure liquid.", "energies": "Final energies are single points by PySCF, in the def2-TZVPD basis with density fitting, in SMD's continuum of water at 25 °C, with SMD18's radii for Br and I and at least 2 Å for each metal. Elements past Kr have def2's scalar-relativistic core potentials, and there is no other relativity, no spin–orbit coupling and no counterpoise correction. The second continuum is C-PCM, with 1.2 times the van der Waals radii (1.32 Å for H, and at least 2.4 Å for metals) and no surface tensions. The values in a vacuum are on the same structures. There most ions with two or more negative charges don't bind their last electrons, which only the basis holds in. Open shells are unrestricted. Several fillings of the centre's open shell were tried where its levels lie close.", "water": "With outer waters, a water molecule's chemical potential is the step from (H₂O)₁₂ to (H₂O)₁₃, by the means of about 16 searches of each. Without them, it's that of one molecule in the continuum, at 55.34 mol/L.", "properties": "Charges, spins and Wiberg's bond orders are of ωB97M-V's orbitals in SMD, in intrinsic atomic orbitals that are built on the free atoms' Hartree–Fock orbitals. The frontier levels are that calculation's too, where the lowest empty one is often a diffuse state, and the dipole is about the centre of mass.", "tests": "Of 464 species that were searched again with twice the starts, 13 came out over 14 kJ/mol lower with outer waters, which is 2.5 powers of ten in a constant, and 13 as much higher. The largest fall was 25 kJ/mol. Of 925 searches of outer waters on ions that had several, 1 ended over 25 kJ/mol above their middle one, or the lower of two. Such a stray is left out, but wouldn't be noticed in a complex with a ligand, which nearly always has only one. In 189 reactions with no outer waters, ωB97M-V/def2-QZVPPD was 2.9 kJ/mol from the main method on average (4.2% of their free energies' mean size). In 189 reactions with no outer waters, ωB97M-V by Psi4 was 0.9 kJ/mol from the main method on average (1.3% of their free energies' mean size).", "runs": "The runs below include those on rival forms, whose warnings needn't apply to the forms that are used."}, "results": [{"model": "with 12 outer waters", "equation": "[Mn(H₂O)₆]²⁺ + SO₄²⁻ ⇌ [Mn(SO₄)(H₂O)₅] + H₂O", "known_error": "Against 553 binding constants that were measured, or follow from measured constants, ωB97M-V's values with 12 outer waters were 2.5 powers of ten off on average (50% of their mean size), with a mean error of +1.8. The other methods' average misses were: PBE0-D3(BJ) 3.3, r²SCAN-D4 2.9, CCSD(T) 2.5 (on 131). Between like-charged cases that differ only in the ion or the ligand, the 2741 changes were off by 67% of their measured mean size, and 92% of the 1754 of a power of ten or more had the right sign. Within one oxidation state, the 2708 changes were off by 67% of their measured mean size, and 92% of the 1736 of a power of ten or more had the right sign. The check of ωB97M-V, whose marks were 2 powers of ten, 50% and 85%, was missed. For the 270 with a ligand that we class, like this one, as binding by one donor, the mean error was +0.3, with a standard deviation of 1.9. For the 77 with this case's charges, the mean error was +2.1, with a standard deviation of 2.1. For the 22 with this ion, the mean error was +1.9, with a standard deviation of 3.3. For the 24 with this ligand, the mean error was +0.9, with a standard deviation of 1.7.", "scatter": "Independent searches of one solute's outer waters scatter by about 6 kJ/mol, which here is a standard deviation of about 1.4 in the value.", "log₁₀ K of binding": {"ωB97M-V": 3.6, "PBE0-D3(BJ)": 5.0, "r²SCAN-D4": 4.4}, "agreement": "The 3 methods agree in sign, and span 1.4, or 39% of ωB97M-V's value. They share the structures and the model of the water, whose errors aren't in that spread."}, {"model": "with no outer waters", "equation": "[Mn(H₂O)₆]²⁺ + SO₄²⁻ ⇌ [Mn(SO₄)(H₂O)₅] + H₂O", "known_error": "Against 553 binding constants that were measured, or follow from measured constants, ωB97M-V's values with no outer waters were 9.3 powers of ten off on average (185% of their mean size), with a mean error of +9.3. The other methods' average misses were: PBE0-D3(BJ) 10.0, r²SCAN-D4 10.1, LC-ωPBE-D3(BJ) 10.4, CCSD(T) 9.1 (on 188). Between like-charged cases that differ only in the ion or the ligand, the 2741 changes were off by 121% of their measured mean size, and 93% of the 1754 of a power of ten or more had the right sign. Within one oxidation state, the 2708 changes were off by 120% of their measured mean size, and 93% of the 1736 of a power of ten or more had the right sign. The check of ωB97M-V, whose marks were 2 powers of ten, 50% and 85%, was missed. For the 270 with a ligand that we class, like this one, as binding by one donor, the mean error was +6.9, with a standard deviation of 5.1. For the 77 with this case's charges, the mean error was +10.2, with a standard deviation of 3.4. For the 22 with this ion, the mean error was +7.7, with a standard deviation of 5.3. For the 24 with this ligand, the mean error was +8.6, with a standard deviation of 3.5.", "log₁₀ K of binding": {"ωB97M-V": 9.8, "PBE0-D3(BJ)": 10.7, "r²SCAN-D4": 11.3, "LC-ωPBE-D3(BJ)": 9.9}, "agreement": "The 4 methods agree in sign, and span 1.5, or 15% of ωB97M-V's value. They share the structures and the model of the water, whose errors aren't in that spread.", "in_another_continuum": {"ωB97M-V in C-PCM": 16.2}}], "free_energy's_parts_kJ_per_mol": {"ωB97M-V energy in a vacuum": -1580.3, "ωB97M-V SMD solvation": 1501.3, "B3LYP-D4 nuclear motion, with spin and symmetry": 22.8, "total with no outer waters": -56.2, "ωB97M-V change to the model with outer waters": 35.5, "total with 12 outer waters": -20.7}, "species": [{"species": "[Mn(H₂O)₆]²⁺", "spin": "sextet", "spins_tried": ["sextet"], "ωB97M-V_⟨S²⟩": 8.752, "coordination_number": 6, "shape": "octahedral", "bonds_to_the_centre": [{"donor": "H₂O", "B3LYP-D4_lengths_Å": [2.21, 2.212, 2.213, 2.213, 2.215, 2.215], "ωB97M-V_bond_orders": [0.15, 0.15, 0.15, 0.15, 0.15, 0.15]}], "ωB97M-V_charges_e": {"Mn": 1.48, "H₂O, on average": 0.09}, "ωB97M-V_spin_on_the_centre": 4.81, "most_positive_proton": {"on": "O", "ωB97M-V_charge_e": 0.435, "B3LYP-D4_bond_length_Å": 0.971}, "ωB97M-V_levels_eV": {"highest filled": -10.016, "lowest empty": 0.285}, "ωB97M-V_dipole_D": 3.4, "ωB97M-V_SMD_solvation_energy_kJ_per_mol": -900.8, "B3LYP-D4_zero_point_energy_kJ_per_mol": 376.2, "symmetry_number": 24, "searched": {"relaxations by the learned potential": 264, "constitutions ranked by DFT": 10, "forms that DFT began to relax": 6}, "other_forms": [{"form": "[Mn(H₂O)₇]²⁺", "spin": "sextet", "shape": "capped trigonal prismatic", "donors": {"H₂O": 7}, "free_energy_above_it_with_no_outer_waters_kJ_per_mol": {"ωB97M-V": 15.7, "PBE0-D3(BJ)": 20.6, "r²SCAN-D4": 13.2, "LC-ωPBE-D3(BJ)": 22.6}}, {"form": "[Mn(H₂O)₅]²⁺", "spin": "sextet", "shape": "trigonal bipyramidal", "donors": {"H₂O": 5}, "free_energy_above_it_with_no_outer_waters_kJ_per_mol": {"ωB97M-V": 18.7, "PBE0-D3(BJ)": 15.2, "r²SCAN-D4": 19.7, "LC-ωPBE-D3(BJ)": 13.6}}], "forms_compared_with_outer_waters": {"about": "Each is from its own search, and as DFT left it. Their free energies are by ωB97M-V and the learned potential's vibrations, and are unsure by about 10 kJ/mol. ", "forms": [{"form": "[Mn(H₂O)₆]²⁺", "spin": "sextet", "shape": "octahedral", "donors": {"H₂O": 6}, "free_energy_kJ_per_mol": 0}, {"form": "[Mn(H₂O)₇]²⁺", "spin": "sextet", "shape": "capped trigonal prismatic", "donors": {"H₂O": 7}, "free_energy_kJ_per_mol": 14}]}, "its_clusters_with_outer_waters": [{"hydrogen_bonds_given_to_the_outer_waters": 12, "hydrogen_bonds_taken_from_them": 3, "ωB97M-V_charge_on_them_e": 0.6, "B3LYP-D4_bonds_to_the_centre_Å": {"H₂O": [2.188, 2.193, 2.224, 2.242, 2.256, 2.274]}, "ωB97M-V_chemical_potential_less_that_with_no_outer_waters_kJ_per_mol": -12.7}, {"hydrogen_bonds_given_to_the_outer_waters": 12, "hydrogen_bonds_taken_from_them": 4, "ωB97M-V_charge_on_them_e": 0.56, "B3LYP-D4_bonds_to_the_centre_Å": {"H₂O": [2.191, 2.219, 2.229, 2.239, 2.254, 2.256]}, "ωB97M-V_chemical_potential_less_that_with_no_outer_waters_kJ_per_mol": -19.8}]}, {"species": "SO₄²⁻", "spin": "singlet", "ωB97M-V_most_negative_donor's_charge_e": -1.14, "ωB97M-V_levels_eV": {"highest filled": -9.054, "lowest empty": 1.174}, "ωB97M-V_dipole_D": 0.01, "ωB97M-V_SMD_solvation_energy_kJ_per_mol": -984.4, "B3LYP-D4_zero_point_energy_kJ_per_mol": 39.5, "symmetry_number": 12, "searched": {"relaxations by the learned potential": 176, "constitutions ranked by DFT": 1, "forms that DFT began to relax": 1}, "its_clusters_with_outer_waters": [{"hydrogen_bonds_given_to_the_outer_waters": 0, "hydrogen_bonds_taken_from_them": 10, "ωB97M-V_charge_on_them_e": -0.57, "ωB97M-V_chemical_potential_less_that_with_no_outer_waters_kJ_per_mol": -30.4}, {"hydrogen_bonds_given_to_the_outer_waters": 0, "hydrogen_bonds_taken_from_them": 9, "ωB97M-V_charge_on_them_e": -0.55, "ωB97M-V_chemical_potential_less_that_with_no_outer_waters_kJ_per_mol": -24.2}, {"hydrogen_bonds_given_to_the_outer_waters": 0, "hydrogen_bonds_taken_from_them": 10, "ωB97M-V_charge_on_them_e": -0.57, "ωB97M-V_chemical_potential_less_that_with_no_outer_waters_kJ_per_mol": -30.1}]}, {"species": "[Mn(SO₄)(H₂O)₅]", "spin": "sextet", "spins_tried": ["sextet"], "ωB97M-V_⟨S²⟩": 8.752, "coordination_number": 6, "shape": "octahedral", "opposite_each_other": ["H₂O and H₂O", "H₂O and H₂O", "H₂O and sulfuryl O of SO₄"], "bonds_to_the_centre": [{"donor": "sulfuryl O of SO₄", "B3LYP-D4_lengths_Å": [2.137], "ωB97M-V_bond_orders": [0.2]}, {"donor": "H₂O", "B3LYP-D4_lengths_Å": [2.223, 2.225, 2.227, 2.228, 2.237], "ωB97M-V_bond_orders": [0.15, 0.14, 0.14, 0.15, 0.15]}], "ωB97M-V_charges_e": {"Mn": 1.46, "SO₄": -1.7, "H₂O, on average": 0.05}, "ωB97M-V_spin_on_the_centre": 4.8, "most_positive_proton": {"on": "O", "ωB97M-V_charge_e": 0.434, "B3LYP-D4_bond_length_Å": 0.971}, "ωB97M-V_levels_eV": {"highest filled": -9.227, "lowest empty": 0.468}, "ωB97M-V_dipole_D": 29.14, "ωB97M-V_SMD_solvation_energy_kJ_per_mol": -353.0, "B3LYP-D4_zero_point_energy_kJ_per_mol": 362.1, "symmetry_number": 4, "searched": {"relaxations by the learned potential": 660, "constitutions ranked by DFT": 56, "forms that DFT began to relax": 12}, "other_forms": [{"form": "[Mn(SO₄)(H₂O)₄]", "spin": "sextet", "shape": "octahedral", "donors": {"sulfuryl O of SO₄": 2, "H₂O": 4}, "free_energy_above_it_with_no_outer_waters_kJ_per_mol": {"ωB97M-V": 7.6, "PBE0-D3(BJ)": 10.3, "r²SCAN-D4": 11.4, "LC-ωPBE-D3(BJ)": 5.9}}, {"form": "[Mn(SO₄)(H₂O)₄]", "spin": "sextet", "shape": "trigonal bipyramidal", "donors": {"sulfuryl O of SO₄": 1, "H₂O": 4}, "free_energy_above_it_with_no_outer_waters_kJ_per_mol": {"ωB97M-V": 17.5, "PBE0-D3(BJ)": 13.1, "r²SCAN-D4": 16.8, "LC-ωPBE-D3(BJ)": 11.9}}], "B3LYP-D4_harmonic_wavenumbers_cm⁻¹": "30 48 58 68 80 81 89 95 97 101 108 129 145 180 198 224 232 272 279 291 298 310 332 338 348 361 436 442 475 478 484 523 538 577 590 603 858 889 940 991 1041 1128 1572 1575 1575 1591 1596 3230 3256 3753 3754 3756 3804 3806 3830 3831 3833", "B3LYP-D4_atoms_Å": "Mn 0.000 0.000 0.000; O 0.720 0.261 1.995; S 0.623 -0.752 3.114; O 1.241 -0.200 4.324; O -0.822 -1.046 3.337; O 1.321 -1.991 2.669; O -0.950 2.012 -0.110; O -0.665 -0.433 -2.077; O -1.891 -0.759 0.903; O 0.883 -2.055 0.022; O 1.868 0.894 -0.815; H -1.919 2.040 -0.064; H -0.707 2.595 -0.847; H -1.450 0.045 -2.390; H -0.827 -1.365 -2.295; H -2.233 -1.591 0.542; H -1.654 -0.946 1.853; H 1.692 -2.159 -0.504; H 1.153 -2.185 0.971; H 2.327 1.528 -0.241; H 1.823 1.319 -1.686", "its_clusters_with_outer_waters": [{"hydrogen_bonds_given_to_the_outer_waters": 8, "hydrogen_bonds_taken_from_them": 6, "ωB97M-V_charge_on_them_e": 0.17, "B3LYP-D4_bonds_to_the_centre_Å": {"sulfuryl O of SO₄": [2.159], "H₂O": [2.189, 2.197, 2.226, 2.259, 2.291]}, "ωB97M-V_chemical_potential_less_that_with_no_outer_waters_kJ_per_mol": -18.1}], "the_first_cluster's_B3LYP-D4_atoms_Å": "Mn 0.000 0.000 0.000; O 0.402 0.552 2.048; S 0.338 -0.300 3.276; O 0.832 0.502 4.419; O -1.046 -0.756 3.497; O 1.232 -1.486 3.062; O -1.021 1.864 -0.557; O -0.643 -0.715 -1.966; O -1.826 -0.970 0.825; O 1.211 -1.916 0.336; O 1.946 0.966 -0.619; H -0.955 1.987 -1.529; H -0.632 2.673 -0.131; H -0.598 -0.048 -2.687; H -0.328 -1.584 -2.280; H -2.031 -1.881 0.492; H -1.749 -1.030 1.802; H 2.151 -1.744 0.088; H 1.228 -1.998 1.319; H 2.203 1.694 0.005; H 2.682 0.309 -0.549; O 2.654 -0.424 6.322; H 1.971 -0.073 5.708; H 2.782 -1.342 5.994; O 2.552 -2.921 5.039; H 2.050 -2.467 4.324; H 3.371 -3.219 4.614; O 3.737 -1.000 -0.117; H 3.945 -0.866 0.850; H 4.536 -1.341 -0.545; O 0.082 3.929 0.786; H 1.018 3.653 0.932; H 0.136 4.775 0.317; O 3.894 -0.668 2.528; H 3.014 -1.054 2.732; H 3.780 0.272 2.793; O -2.299 -3.448 -0.201; H -1.522 -3.539 -0.802; H -3.074 -3.450 -0.784; O -0.595 1.647 -3.311; H 0.363 1.893 -3.390; H -1.037 1.988 -4.103; O 4.612 1.425 5.823; H 3.986 0.689 6.049; H 5.455 0.988 5.629; O 2.636 2.954 1.107; H 3.362 3.531 0.827; H 2.882 2.624 2.009; O 3.131 1.859 3.535; H 2.294 1.475 3.879; H 3.742 1.856 4.309; O 2.069 2.068 -3.137; H 2.342 2.993 -3.040; H 2.082 1.698 -2.220; O 0.041 -3.394 -1.648; H 0.565 -3.029 -0.896; H 0.527 -4.168 -1.968"}], "run_times": ["a search by a learned potential (OrbMol-v2, with a cheap continuum), with single points by B3LYP-D4 in C-PCM water in PySCF, 3 runs (3 to 22 atoms): 18 to 195 s each on 8 vCPUs (AMD EPYC).", "relaxation of the likeliest forms by B3LYP-D4 in C-PCM water, in PySCF, 3 runs (18 to 22 atoms): 229 to 803 s each on 8 vCPUs (AMD EPYC, Intel Xeon).", "a search by a learned potential (OrbMol-v2, with a cheap continuum), with single points and forces by B3LYP-D4 in C-PCM water in PySCF (22 atoms): 303 s on 8 vCPUs (AMD EPYC).", "relaxation of the likeliest forms by B3LYP-D4 in C-PCM water, in PySCF, 2 runs (3 to 5 atoms): 17 to 28 s each on 4 vCPUs (AMD EPYC).", "vibrations by B3LYP-D4 in C-PCM water, in PySCF, 2 runs (3 to 5 atoms): 5 to 33 s each on 4 vCPUs (AMD EPYC).", "def2-TZVPD single points in PySCF, in four functionals in SMD water, and in ωB97M-V also in C-PCM and a vacuum, 11 runs (3 to 22 atoms): 11 to 1,088 s each on 4 vCPUs (AMD EPYC, Intel Xeon).", "vibrations by B3LYP-D4 in C-PCM water, in PySCF, 6 runs (16 to 22 atoms): 174 to 737 s each on 16 vCPUs (AMD EPYC).", "a search of outer waters by a learned potential (OrbMol-v2, with a cheap continuum), 8 runs (41 to 58 atoms): 606 to 1,579 s each on 32 vCPUs (AMD EPYC, Intel Xeon).", "relaxation with outer waters by B3LYP-D4 in C-PCM water, in PySCF, 7 runs (41 to 58 atoms): 546 to 1,452 s each on 16 vCPUs (AMD EPYC, Intel Xeon).", "def2-TZVPD single points in PySCF, in three functionals in SMD water, 5 runs (41 to 55 atoms): 486 to 1,376 s each on 16 vCPUs (AMD EPYC, Intel Xeon).", "def2-TZVPD single points in PySCF, in three functionals in SMD water, 3 runs (57 to 58 atoms): 956 to 1,114 s each on 32 vCPUs (AMD EPYC, Intel Xeon).", "vibrations with outer waters by B3LYP-D4 in C-PCM water, in PySCF, 13 runs (41 to 57 atoms): 1,433 to 2,470 s each on 32 vCPUs (AMD EPYC, Intel Xeon).", "a search by a learned potential (OrbMol-v2, with a cheap continuum), with single points by B3LYP-D4 in C-PCM water in PySCF (21 atoms): 211 s on 16 vCPUs (Intel Xeon).", "relaxation of the likeliest forms by B3LYP-D4 in C-PCM water, in PySCF, 2 runs (21 atoms): 149 to 790 s each on 16 vCPUs (AMD EPYC, Intel Xeon).", "a search by a learned potential (OrbMol-v2, with a cheap continuum), with single points and forces by B3LYP-D4 in C-PCM water in PySCF, 2 runs (21 atoms): 492 to 494 s each on 16 vCPUs (AMD EPYC, Intel Xeon).", "relaxation with outer waters by B3LYP-D4 in C-PCM water, in PySCF (57 atoms): 834 s on 32 vCPUs (Intel Xeon)."]}